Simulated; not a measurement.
{"guest": "P", "face": "Ir(111)", "about": "P in place of Ir, from the face inwards. That bears on whether it gathers at the face of a growing film of Ir, or is buried in it. The face was cut from the crystal with a = 3.86 Å.", "method": "Plane-wave PAW DFT in VASP 6.6.1, with its usual datasets at 450 eV. rev-vdW-DF2 made the structures, from the proposals of the learned potential PET-MAD. RPBE, BEEF-vdW and r²SCAN+rVV10 are single points on those, with all lengths scaled to each one's own lattice. The face is an ideal one, in a small cell with no other defect, and energies are electronic unless they say otherwise. The slab is Ir54, 11.1 Å thick with its lowest 18 atoms held, in a cell of 0.58 nm² by 24.6 Å. Its k-mesh is 3×3 for structures and 4×4 shifted for energies, which are extrapolated from a Gaussian smearing of 0.2 eV, and have a dipole correction. The slab's runs have no spin, and each state was tested for a magnet from one start in rev-vdW-DF2. Against rev-vdW-DF2's, lengths are +0.7% in RPBE, +0.6% in BEEF-vdW, -0.4% in r²SCAN+rVV10. The guest is counted from PH3 less 3/2 H2, in the gas, and the atom that it replaces from solid Ir.", "search": "One Ir atom was replaced in each of 3 of its planes. At each site, PET-MAD relaxed 32 starts up to 1.5 Å off the site, and DFT the lowest one or two that stayed within 2.4 Å of it and left the other atoms on theirs. Any structure in which whole planes of the film had slid was set aside, even if lower, since these values are for the unfaulted film. The guest may be lower between the atoms, on top of the face, or where a neighbour has filled the site, none of which is sought here, and nor is any barrier.", "known_errors": ["Our check against measurements, mostly quoted ones, had only lone atoms in pure metals, with no halogen and only two on a lattice site. It added the interstitials' zero-point energies. For the deepest H's energy against the enthalpy of solution in the bulk, in 14 cases (H), rev-vdW-DF2 was off by a mean 0.11 eV (24% of their mean size), and by 21% in the changes between them, which met our mark. The first figure is 42% in RPBE, 52% in BEEF-vdW and 23% in r²SCAN+rVV10. For the face's state against the deepest, beside the enthalpy of segregation, in 15 cases (C, S, Si and H), rev-vdW-DF2 was off by a mean 0.29 eV (23% of their mean size), and by 56% in the changes between them, which missed our mark. The first figure is 25% in RPBE, 25% in BEEF-vdW and 30% in r²SCAN+rVV10. Those on a lattice site were off by 0.70 eV (50%) and 0.75 eV (79%), against measurements that we had marked beforehand as weak.", "In random samples, the differences between a case's states and tops moved by a mean 0.01 eV (1% of their mean size) and at most 0.10 eV, in 174 cases, with two more k-points each way in rev-vdW-DF2. Lone atoms' formation energies then moved by a mean 0.01 eV (1% of their mean size) and at most 0.14 eV, in 171 cases. The Bader charges' grid wasn't tested.", "Our DFT code, a second code with its own datasets, differed on the energies between states and tops by a mean 0.02 eV (1% of their mean size) and at most 0.14 eV, in 122 cases, and in r²SCAN+rVV10 by a mean 0.02 eV (1% of their mean size) and at most 0.15 eV, in 122 cases. It didn't repeat the formation energies.", "On lattice sites, a larger slab moved those differences in rev-vdW-DF2 by a mean 0.11 eV (13% of their mean size) and at most 0.53 eV, in 18 cases, and the formation energies by a mean 0.09 eV (5% of their mean size) and at most 0.59 eV, in 20 cases.", "Between the atoms, a larger slab moved those differences in rev-vdW-DF2 by a mean 0.08 eV (4% of their mean size) and at most 0.37 eV, in 9 cases, and the formation energies by a mean 0.05 eV (4% of their mean size) and at most 0.20 eV, in 9 cases.", "With three times the starts, on the same potential, 1 of 119 states and 1 of 15 tops were new or over 0.05 eV lower."], "sites": [{"site_under_the_outermost_atoms_Å": 0.0, "the_guest_lies": "in the site", "formation_energy_eV": {"rev-vdW-DF2": -0.52, "RPBE": -0.02, "BEEF-vdW": -0.37, "r²SCAN+rVV10": -0.38, "range": "0.50 eV, 155% of their mean size", "signs": "too near zero to tell"}, "energy_over_that_at_4.4_Å_eV": {"rev-vdW-DF2": -1.56, "RPBE": -1.47, "BEEF-vdW": -1.49, "r²SCAN+rVV10": -1.65, "range": "0.18 eV, 12% of their mean size", "signs": "agree"}, "in_rev-vdW-DF2": {"move_off_the_site_Å": 0.47, "height_over_the_clean_face's_outermost_atoms_Å": 0.0, "nearest_neighbours_Å": {"Ir": [2.44, 2.45, 2.46, 2.52, 2.71]}, "bader_charge_e": 0.09, "largest_move_of_a_film_atom_Å": 0.18, "it_and_its_neighbours_Å": "P 0.00 0.00 0.00; Ir -2.44 0.01 0.00; Ir -0.87 0.79 -2.15; Ir -0.86 -2.30 0.03; Ir -0.85 2.37 0.03; Ir 0.48 -1.54 -2.17"}}, {"site_under_the_outermost_atoms_Å": 2.2, "the_guest_lies": "in the site", "formation_energy_eV": {"rev-vdW-DF2": 0.53, "RPBE": 0.9, "BEEF-vdW": 0.6, "r²SCAN+rVV10": 0.69, "range": "0.37 eV, 54% of their mean size", "signs": "agree"}, "energy_over_that_at_4.4_Å_eV": {"rev-vdW-DF2": -0.51, "RPBE": -0.55, "BEEF-vdW": -0.52, "r²SCAN+rVV10": -0.58, "range": "0.07 eV, 13% of their mean size", "signs": "agree"}, "in_rev-vdW-DF2": {"move_off_the_site_Å": 0.58, "height_over_the_clean_face's_outermost_atoms_Å": -1.69, "nearest_neighbours_Å": {"Ir": [2.32, 2.38, 2.44, 2.48, 2.58, 2.62]}, "bader_charge_e": 0.36, "largest_move_of_a_film_atom_Å": 0.17, "it_and_its_neighbours_Å": "P 0.00 0.00 -1.69; Ir -1.14 -0.87 0.13; Ir 0.31 1.59 0.06; Ir 1.62 -0.80 -0.04; Ir -2.43 -0.02 -2.19; Ir -1.05 2.30 -2.19; Ir -1.03 -2.35 -2.20"}}, {"site_under_the_outermost_atoms_Å": 4.4, "the_guest_lies": "in the site", "formation_energy_eV": {"rev-vdW-DF2": 1.04, "RPBE": 1.45, "BEEF-vdW": 1.12, "r²SCAN+rVV10": 1.27, "range": "0.41 eV, 34% of their mean size", "signs": "agree"}, "in_rev-vdW-DF2": {"move_off_the_site_Å": 0.41, "height_over_the_clean_face's_outermost_atoms_Å": -4.41, "nearest_neighbours_Å": {"Ir": [2.39, 2.51, 2.53, 2.53, 2.54, 2.75, 2.78]}, "bader_charge_e": 0.2, "largest_move_of_a_film_atom_Å": 0.09, "it_and_its_neighbours_Å": "P 0.00 0.00 -4.41; Ir -2.39 -0.01 -4.40; Ir -0.93 2.33 -4.39; Ir -0.93 0.76 -6.63; Ir -0.93 -2.35 -4.41; Ir -0.94 -0.79 -2.18; Ir 0.43 1.55 -2.18; Ir 0.42 -1.60 -6.64"}}], "run_times": ["rev-vdW-DF2 single points on a crystal at several volumes in VASP (1 atoms): 359 s on 16 vCPUs (AMD EPYC).", "RPBE single points on a crystal at several volumes in VASP (1 atoms): 35 s on 16 vCPUs (AMD EPYC).", "BEEF-vdW single points on a crystal at several volumes in VASP (1 atoms): 226 s on 16 vCPUs (Intel Xeon).", "r²SCAN+rVV10 single points on a crystal at several volumes in VASP (1 atoms): 80 s on 16 vCPUs (AMD EPYC).", "a search with the learned potential PET-MAD, 4 runs (54 atoms): 49 to 108 s each on 16 vCPUs (AMD EPYC).", "rev-vdW-DF2 relaxation of a slab in VASP, with the learned potential PET-MAD choosing the steps, 7 runs (54 atoms): 582 to 1,420 s each on 16 vCPUs (AMD EPYC, Intel Xeon).", "rev-vdW-DF2 single point on a slab in VASP, with Bader's charges by critic2, 5 runs (54 atoms): 357 to 469 s each on 16 vCPUs (AMD EPYC).", "RPBE, BEEF-vdW and r²SCAN+rVV10 single points on a slab in VASP, 4 runs (54 atoms): 1,441 to 2,106 s each on 16 vCPUs (AMD EPYC, Intel Xeon).", "rev-vdW-DF2 test for spin in VASP, 4 runs (54 atoms): 1,108 to 2,140 s each on 16 vCPUs (AMD EPYC).", "rev-vdW-DF2 relaxation of a molecule, and its single points in four functionals, in VASP, 2 runs (2 to 4 atoms): 132 to 197 s each on 16 vCPUs (AMD EPYC)."]}